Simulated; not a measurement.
{"material": "amorphous Sb₂₇Ga₁₇Te₅₀Se₆", "nominal_atomic_percent": {"Ga": 17.0, "Sb": 27.0, "Se": 6.0, "Te": 50.0}, "how_its_cells_were_made": "A learned potential (a NEP) cooled 6 melts of about 100 atoms (starting temperature 1200 K) at 0.7 K/ps, under 0.3 GPa, and another, PET-MAD, annealed them. VASP, in r²SCAN+rVV10 without spin, then relaxed each glass's atoms and volume at 0 K. The melts were cooled under a load, which was chosen to bring six trial glasses near their measured densities. So fast a quench leaves more disorder than a real glass has, and the composition may really crystallise or unmix.", "cell": "Number 5 of 6. One cell's values scatter about the glass's.", "atoms_in_the_cell": {"Ga": 17, "Sb": 27, "Se": 6, "Te": 50}, "structure": {"method": "A learned potential's quench, last relaxed in r²SCAN+rVV10 by our DFT code.", "cubic_cell_side_angstrom": 15.1, "positions_angstrom": {"Ga": [[14.42, 8.64, 5.52], [3.21, 3.35, 5.28], [10.76, 12.82, 10.29], [6.43, 5.91, 6.97], [9.49, 12.65, 6.91], [6.24, 10.55, 6.55], [10.92, 10.37, 13.55], [9.57, 1.84, 10.71], [9.6, 5.34, 8.29], [7.82, 12.48, 4.04], [12.95, 6.79, 7.81], [12.87, 2.31, 2.37], [2.88, 7.77, 0.55], [3.87, 11.26, 9.28], [2.48, 5.41, 13.42], [14.92, 8.02, 14.57], [5.43, 9.72, 2.26]], "Sb": [[3.56, 14.59, 0.14], [6.8, 7.09, 15.0], [14.85, 1.83, 5.94], [12.1, 4.6, 10.98], [11.0, 9.79, 4.91], [0.16, 12.56, 7.78], [6.35, 3.69, 13.01], [6.93, 12.93, 10.31], [6.08, 1.92, 6.23], [1.55, 14.64, 9.27], [1.36, 5.65, 7.59], [13.42, 14.48, 12.06], [2.49, 1.36, 13.29], [3.91, 3.88, 10.0], [11.36, 7.7, 13.87], [10.91, 2.19, 14.34], [4.08, 12.34, 13.52], [7.26, 8.94, 8.45], [1.28, 11.08, 3.27], [9.55, 4.68, 2.78], [12.76, 11.11, 1.34], [5.13, 1.6, 11.39], [14.95, 0.99, 14.7], [13.45, 14.47, 6.54], [5.9, 6.11, 11.33], [8.98, 0.76, 2.79], [1.02, 0.46, 3.66]], "Se": [[1.1, 6.04, 0.25], [10.16, 14.26, 8.51], [13.05, 2.66, 12.95], [4.57, 13.56, 9.27], [13.35, 10.78, 5.29], [14.97, 8.16, 7.87]], "Te": [[13.77, 7.63, 12.28], [1.2, 4.93, 4.79], [2.28, 12.64, 5.74], [13.94, 13.85, 3.83], [1.68, 10.63, 10.6], [12.34, 7.0, 5.23], [13.31, 11.51, 13.73], [6.49, 13.65, 13.03], [8.73, 1.46, 5.55], [3.93, 11.81, 2.56], [0.38, 2.68, 1.94], [12.34, 2.59, 4.86], [5.83, 10.17, 10.64], [7.33, 0.89, 9.67], [1.44, 4.4, 11.29], [11.0, 2.96, 8.73], [3.87, 3.44, 14.62], [11.03, 7.12, 9.62], [12.26, 0.17, 0.96], [10.19, 10.22, 7.63], [9.48, 4.01, 12.21], [4.57, 7.26, 2.43], [5.61, 4.45, 4.97], [8.81, 6.55, 6.08], [8.98, 7.23, 1.76], [6.88, 14.1, 2.24], [4.69, 7.53, 8.03], [0.95, 13.72, 0.74], [10.51, 14.88, 12.18], [14.54, 1.16, 10.16], [13.29, 12.24, 10.31], [8.11, 7.45, 12.43], [2.47, 2.74, 7.83], [10.4, 12.85, 4.44], [6.86, 13.12, 6.47], [1.5, 9.96, 0.11], [1.67, 13.08, 11.8], [4.19, 1.11, 4.25], [3.55, 10.23, 6.79], [9.52, 10.83, 11.34], [14.03, 4.44, 8.26], [11.81, 4.34, 1.0], [1.44, 8.39, 4.08], [6.62, 9.89, 15.03], [3.91, 7.56, 13.15], [12.86, 8.18, 1.17], [7.29, 9.88, 4.18], [7.23, 4.55, 9.08], [7.74, 2.97, 1.47], [10.03, 11.19, 0.84]]}}, "density": {"method": "The volume that VASP's r²SCAN+rVV10 gave after the learned potential's quench.", "known_error": "It was about 4% under the measured density in 32 chalcogenide glasses and films.", "g_per_cm3": 5.46}, "thermal_conductivity": {"method": "Calculated by the harmonic theory of Allen and Feldman, in r²SCAN+rVV10 without spin, by our plane-wave PAW DFT code. That relaxed the cell's atoms again at its volume, to 0.003 eV/Å, and found its force constants by perturbation theory, at 420 eV and Γ. They were interpolated to 4×4×4 wavevectors, with the long-ranged forces of the Born charges. A mode's diffusivity sums its couplings to the others by the heat flux, and we gave that sum's delta function a Gaussian's standard deviation of 0.31 meV, which is four spacings of the lower half of the modes. The modes have Bose–Einstein statistics, and the structure is frozen at every temperature. Anharmonicity, the long free paths of sound waves, any electrons' heat and a film's interfaces are left out.", "known_error": "It usually reads low, and it failed its check on changes. For about 35 chalcogenide glasses and films at room temperature, it gave a median of about 0.75 of the measured value, and 0.6 to 1.15 for eight in ten. Most bulk selenides read about 0.7, as did Ge₂Sb₂Te₅, the best-measured film, while one laboratory's films and two Te-rich glasses mostly read high. It followed the changes among bulk Ge–Ga–Se glasses, but among like tellurides it did worse than assuming none. Other temperatures are unchecked, and many such glasses soften or crystallise below 600 K.", "at_300_k_w_per_m_k": 0.13, "along_x_y_and_z_at_300_k_w_per_m_k": [0.154, 0.116, 0.119], "by_temperature_w_per_m_k": {"100 K": 0.121, "150 K": 0.126, "200 K": 0.128, "250 K": 0.129, "300 K": 0.13, "400 K": 0.13, "500 K": 0.13, "600 K": 0.13}}, "dielectric_response": {"method": "Perturbation theory in r²SCAN+rVV10 by our DFT code, on one shifted k-point, with the ions' part from the harmonic modes at Γ. One soft mode can dominate that part in a cell.", "known_error": "These weren't checked against measurements, and defect levels in a quenched cell's gap can inflate them. In 99 chalcogenide cells the electronic constant was a median 6% above that of a method in VASP, and the static one 9%. In this cell, the program warned that the k-points may be too few for this response.", "electronic_dielectric_constant": 14.6, "static_dielectric_constant": 35.8, "mean_born_charges_e": {"Ga": 2.4, "Sb": 2.36, "Se": -2.41, "Te": -1.8}}, "run_times": ["r²SCAN+rVV10 relaxation, perturbation theory with a field and Allen–Feldman sums in our DFT code (100 atoms): 4,239 s on 16 vCPUs (AMD EPYC)."]}